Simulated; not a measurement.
{"kind": "the pinning of a ferroelectric domain wall by a point defect", "material": "AlN", "phase": "wurtzite (P6₃mc), whose non-polar parent has flat hexagonal layers. That phase is assumed, and needn't be the stable one, nor switch in practice", "condition": "on its own relaxed lattice", "wall": "180° wall on (10-10), the zigzag inversion boundary IDB*", "defect": "Mg in place of Al, with a charge of −1", "site": "at (0.333, 0.667, 0) of the non-polar parent's cell", "method": "Plane-wave PAW DFT at 0 K, with no applied field and no zero-point energy, in our DFT code, whose builds are named with the runs below. The main method is r²SCAN+rVV10, on whose forces the structures were relaxed. The periodic cell has 432 sites and two walls, and is 24 Å long. Its vectors are held at the clean cell's, midway through a step. The defect repeats every 12.4 Å along the wall, one to 185 Å², and every energy is for that area. A uniform background balances its charge, with no correction. Its images make a charged sheet, whose field can attract a wall that is more polarisable than a domain. One wall was put at 4 places, 2.7 Å apart. At each, the defect began on its own site, wherever the switching had carried that, and its diffusion wasn't searched. Deep in a domain the defect lies 7.2 Å or more from either wall. Each time DFT relaxed it, the learned potential PET-MAD then relaxed 11 shaken copies, and DFT tried the lowest other forms that it found, and those from the wall's other places, if any. A wall's stated distance leaves out any slide or lean of under a fifth of a step. At its lowest place, the host's moves and any empty site count from a clean cell whose wall lies only about there, which can shift them by 0.1 Å or more. A climbing elastic band joins each place to the next. It began on the clean wall's path, and on another too where PET-MAD found a lower one from other orders of the moving rows. The wall was held flat, so that all the rows of atoms in one plane reverse together, and PET-MAD proposed the band's steps. A wall that moves row by row meets lower barriers. The values in r²SCAN, PBEsol, LDA and HSE06 are single points on the main method's structures, stretched to each one's own lattice, which tend to agree better than separate relaxations would. Our DFT code's energies are on a shifted 2×2×1 k-mesh, at a cutoff of 540 eV (510 in HSE06). Its search for lower electronic states was on for each of those points, which were closed shells, without spin.", "numerical_checks": "For 55 cases in AlN, GaN and ZnO, a cell of 1.5 or 2 times the area, with longer columns, changed 54 bindings by 0.012 eV on average (7% of their mean size, and 0.15 eV at most, though some under 0.04 eV rose by half or more), and one by 0.22 eV, or 46% (GaN's N vacancy with a charge of +3, which took another form in the wider cell). But the barrier through the defect, less the clean wall's, fell in 46 of the 47 that have one, on average by about 100% of its mean size, and in nine enough to change its sign. For three defects in PbTiO₃, at 2.25 times the area, those two changes were 27% and 87%. For six at HfO₂'s Pbca wall, at twice the area, they were 7% and 104%, and for a charged vacancy the second changed sign. At another of HfO₂'s (010) walls three bindings fell by 8 to 38%, most for a charged vacancy that had held the wall partway through a step. So barriers, and such bindings, hold only for the cell that is named. Other walls of fluorites, and the niobates, hadn't been compared so. In 16 cases VASP's bindings on the same structures differed by 4% on average. Three times as many shaken copies changed none of 15 defects in AlN, HfO₂ and PbTiO₃ by over 1 meV, but shakes can miss a lower form altogether. Only fluorites can have had such starts, and the method says if they did. ", "series": ["The 180° wall on (10-10), the zigzag inversion boundary IDB*, in AlN, on its own relaxed lattice, with a defect at (0.333, 0.667, 0) of the non-polar parent's cell, in a supercell of 432 sites, changing the defect", "The 180° wall on (10-10), the zigzag inversion boundary IDB*, in AlN, with Mg in place of Al, with a charge of −1, at (0.333, 0.667, 0) of the non-polar parent's cell, changing the cell's width"], "lab_check": "No measured barrier or binding energy was found, nor any directly measured wall energy, so those are unchecked. The main method met five of six marks on walls' structure and gap, which were set beforehand. At GaN's (10-10) wall one domain's Ga layers lie 7.5 pm along c from the other's N layers, against a measured 8 ± 1 (7% less), and the wall expands by 4.7 pm, against 0 ± 4, which is the miss (1.7% of the planes' spacing; Labat et al., doi:10.1021/acsnano.5b03857). That plane is lower than (11-20), as is seen. The gap there is unchanged within 0.4%, where luminescence suggests a fall of 0.55% (arXiv:1607.04036). That met its mark only barely, so small changes of a gap shouldn't be trusted. In GaN with 31% Sc, the steps between facing columns are 2% larger for the metals, and 15% smaller for N, than those imaged in a film that its authors modelled at that share (arXiv:2312.08645).", "frame": "The wall lies in the xy plane, with the domain A above it and B below, and a step moves it upwards, so that B grows. From the non-polar parent, A's cations are shifted against its anions towards +x, and B's towards −x, and at a 90° wall both towards +z as well. A row is a line of atoms along x.", "meanings": "The binding energy is how far the lowest of the wall's places lies below the defect deep in the domain that it prefers. It's about zero or negative for a defect that repels the wall. The highest climb is the largest rise from any place to a later one as the wall passes, where steps beyond those calculated are taken to have the clean barrier.", "binding_energy_eV": {"r²SCAN+rVV10": 0.083, "r²SCAN": 0.079, "PBEsol": 0.086, "LDA": 0.09, "HSE06": 0.083}, "energy_deep_in_B_less_that_deep_in_A_eV": {"r²SCAN+rVV10": 0.0, "r²SCAN": 0.0, "PBEsol": 0.0, "LDA": 0.0, "HSE06": 0.0}, "clean_wall's_barrier_eV": {"r²SCAN+rVV10": 6.034, "r²SCAN": 6.017, "PBEsol": 5.594, "LDA": 5.791, "HSE06": 5.947}, "barrier_of_the_step_through_the_defect_upwards_and_downwards_eV": {"r²SCAN+rVV10": [5.88, 5.676], "r²SCAN": [5.867, 5.668], "PBEsol": [5.463, 5.265], "LDA": [5.635, 5.431], "HSE06": [5.799, 5.597]}, "highest_climb_to_pass_the_defect_upwards_and_downwards_eV": {"r²SCAN+rVV10": [6.118, 6.118], "r²SCAN": [6.095, 6.095], "PBEsol": [5.68, 5.68], "LDA": [5.881, 5.881], "HSE06": [6.03, 6.03]}, "agreement": "The methods agree on the sign of the defect's binding energy to the wall, and span 12% of the largest value. The methods agree on the sign of the barrier of the step through the defect, as the mean of its two directions, less the clean wall's, and span 11% of the largest value. The methods agree on the sign of the highest climb to pass the defect, in the harder direction, less the clean wall's barrier, and span 13% of the largest value.", "as_the_wall_passes": {"states": ["defect deep in A", "wall 3.6 Å below the defect", "top of band 1", "wall 0.9 Å below the defect", "top of band 2", "wall 1.8 Å above the defect", "top of band 3", "wall 4.5 Å above the defect", "defect deep in B"], "energies_eV": {"r²SCAN+rVV10": [0.0, -0.039, 6.035, -0.083, 5.797, 0.121, 5.982, 0.018, 0.0], "r²SCAN": [0.0, -0.04, 6.015, -0.079, 5.789, 0.121, 5.962, 0.018, 0.0], "PBEsol": [0.0, -0.034, 5.592, -0.086, 5.377, 0.112, 5.548, 0.016, 0.0], "LDA": [0.0, -0.034, 5.791, -0.09, 5.544, 0.114, 5.744, 0.016, 0.0], "HSE06": [0.0, -0.037, 5.943, -0.083, 5.716, 0.119, 5.894, 0.017, 0.0]}}, "in_r²SCAN+rVV10": {"clean_wall_energy_mJ_per_m2": 257, "single_domain": {"lattice_Å": {"a": 3.104, "c": 4.973}, "change_of_polarisation_as_the_wall_passes_by_Berry_phases_µC_per_cm2": 269.7}, "deep_in_A": {"Mg in place of Al": {"distances_to_the_nearest_counter_ions_Å": [2.02, 2.02, 2.02, 2.05, 3.05], "Bader_charge": 1.69}, "furthest_move_of_a_host_atom": "N, by 0.14 Å"}, "deep_in_B": {"Mg in place of Al": {"distances_to_the_nearest_counter_ions_Å": [2.02, 2.02, 2.02, 2.05, 3.05], "Bader_charge": 1.69}, "furthest_move_of_a_host_atom": "N, by 0.14 Å"}, "at_the_lowest_of_the_wall's_places": {"Mg in place of Al": {"distances_to_the_nearest_counter_ions_Å": [2.0, 2.0, 2.01, 2.12, 2.97], "Bader_charge": 1.69}, "furthest_move_of_a_host_atom": "N, by 0.14 Å"}}, "from_the_last_filled_level_to_the_first_empty_one_on_the_k-mesh_deep_in_A_deep_in_B_and_at_the_lowest_place_eV": {"about": "The charged sheet bends the bands across this cell, which can narrow these by 1 eV or more, and in a squat cell its images can widen them. So they're neither the crystal's gap nor a lone defect's level.", "r²SCAN+rVV10": [4.9, 4.9, 4.78], "HSE06": [5.67, 5.67, 5.54], "with_the_walls_and_no_defect": {"r²SCAN+rVV10": 5.18, "HSE06": 5.93}}, "structure_in_r²SCAN+rVV10": {"about": "The atoms within 3.9 Å of the defect at the lowest of the wall's places, in Å from it.", "atoms": ["Mg 0.000 0.000 0.000", "N -0.557 1.670 0.943", "N -0.557 -1.671 0.943", "N -0.004 -0.001 -2.013", "N 2.117 0.000 -0.050", "Al 1.872 -0.001 -1.888", "N -2.969 0.000 0.009", "Al -2.397 1.572 0.877", "Al -2.397 -1.573 0.877", "Al 0.074 1.567 2.666", "Al 0.074 -1.567 2.666", "Al 2.565 1.542 0.843", "Al 2.564 -1.543 0.843", "Al 0.063 3.112 0.011", "Al 0.063 -3.112 0.012", "Al -0.605 1.549 -2.762", "Al -0.605 -1.550 -2.762", "Al -3.060 -0.001 -1.874", "N -0.514 0.000 3.562", "N -0.035 3.106 -1.882", "N -0.035 -3.107 -1.882", "N 1.978 1.553 2.659", "N 1.978 -1.553 2.659", "N 1.990 3.110 -0.011", "N 1.990 -3.111 -0.011"]}, "run_times": ["r²SCAN+rVV10 relaxation of the unit cell in our DFT code, with starts or steps proposed by the learned potential PET-MAD, and its Berry phases (4 atoms): 26 s on 8 vCPUs (AMD EPYC).", "r²SCAN+rVV10 relaxations and elastic bands of a clean wall in our DFT code, with starts or steps proposed by the learned potential PET-MAD (36 atoms): 259 s on 8 vCPUs (AMD EPYC).", "r²SCAN+rVV10 single points in our DFT code, with a search for lower electronic states (36 atoms): 39 s on 8 vCPUs (AMD EPYC).", "r²SCAN+rVV10 relaxations and elastic bands of the clean wall in the defect's cell, in our DFT code, with starts or steps proposed by the learned potential PET-MAD (432 atoms): 4,038 s on 32 vCPUs (AMD EPYC).", "r²SCAN+rVV10 relaxations of the defect with the wall at one place, in our DFT code, with starts or steps proposed by the learned potential PET-MAD, 6 runs (432 atoms): 237 to 354 s each on 16 vCPUs (AMD EPYC).", "r²SCAN+rVV10 relaxations in our DFT code, where the defect's forms at the wall's places differed, from each other's: 4 s on 16 vCPUs (AMD EPYC).", "r²SCAN+rVV10 elastic bands of one step of the wall, in our DFT code, with starts or steps proposed by the learned potential PET-MAD, 3 runs (432 atoms): 6,224 to 7,092 s each on 16 vCPUs (AMD EPYC).", "r²SCAN+rVV10 single points in our DFT code, with a search for lower electronic states, 2 runs (432 atoms): 626 to 1,031 s each on 16 vCPUs (AMD EPYC).", "r²SCAN relaxation of the unit cell in our DFT code, with starts or steps proposed by the learned potential PET-MAD, and its Berry phases (4 atoms): 22 s on 8 vCPUs (AMD EPYC).", "r²SCAN single points in our DFT code, with a search for lower electronic states, 2 runs (432 atoms): 438 to 851 s each on 16 vCPUs (AMD EPYC).", "PBEsol relaxation of the unit cell in our DFT code, with starts or steps proposed by the learned potential PET-MAD, and its Berry phases (4 atoms): 20 s on 8 vCPUs (AMD EPYC).", "PBEsol single points in our DFT code, with a search for lower electronic states, 2 runs (432 atoms): 320 to 778 s each on 16 vCPUs (AMD EPYC).", "LDA relaxation of the unit cell in our DFT code, with starts or steps proposed by the learned potential PET-MAD, and its Berry phases (4 atoms): 17 s on 8 vCPUs (AMD EPYC).", "LDA single points in our DFT code, with a search for lower electronic states, 2 runs (432 atoms): 318 to 769 s each on 16 vCPUs (AMD EPYC).", "HSE06 relaxation of the unit cell in our DFT code, with starts or steps proposed by the learned potential PET-MAD (4 atoms): 19 s on 8 vCPUs (AMD EPYC).", "HSE06 single points in our DFT code, with a search for lower electronic states, 2 runs (432 atoms): 184 to 367 s each on one H200."]}